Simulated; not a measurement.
{"material": "amorphous SiO₂/largely crystalline HfO₂ with an oxide layer of 75% Ga and 25% Be", "family": "dipole layers between amorphous silica and largely crystalline hafnia", "design": {"dopant": "Be", "codopant": "Ga", "share": 75}, "added_cations_1e14_per_cm2": {"Be": 1.81, "Ga": 5.44}, "method": "Learned potentials made this structure. NEP89 quenched the two films, and PET-MAD relaxed them, and then, with every mass set to 25 u, melted the middle of the stack at 5000 K, held it at 3200 K for 4.5 ps, cooled it to 1400 K in 9 ps and then to 100 K, and relaxed it. r²SCAN at 500 eV (PAW, Γ point, dipole correction) then relaxed it for up to 12 steps, towards 0.12 eV/Å. Atoms tagged 0 stayed where the potentials put them, and those tagged 2 moved as one body. The undoped stacks' and crystalline oxides' values were calculated beforehand in the DFT code, with the same PAW files. A threshold shift is the vacuum step of a blank, which is the same stack with a layer of HfO₂, less this stack's.", "check_against_measurements": "This method missed its check: for six elements, differences between mean shifts were 0.32 V off, where 0.25 was allowed and predicting no change gives 0.44. That supports a large change's direction, and not its size. The other quantities are unchecked. No measured shift was compared for Be. No measured shift was compared for Ga.", "limits": "There is no silicon channel, gate metal or fixed charge, and the layer was put at the interface by hand. The potentials have no explicit long-range electrostatics. PET-MAD's energies favour large dipoles more than r²SCAN's do, so it probably exaggerates differences between layers. The slab's free faces can set its gap. The melt's height is fixed by an assumed volume for each oxide, which the added thickness mostly repeats.", "note": "This is one small glass. Its step scatters from glass to glass by 0.6 to 1.2 V, depending on the layer, so only the mean of many is a prediction. A state's shares are as the DFT code divides it among the atoms, and another division would give other shares.", "zero_of_the_shifts": "The blank only adds HfO₂ to HfO₂, which should shift nothing, yet its vacuum step lies 0.26 ± 0.05 V from that of the stack with no layer, for an unknown cause. So the zero of these shifts is unsure by about that much, and those from the blank were mostly more negative than the measured ones.", "threshold_shift_of_all_cells_V": {"mean": 0.163, "standard_error": 0.08, "cells": 128, "mean_from_the_stack_with_no_layer": 0.428}, "r2SCAN": {"vacuum_step_hafnia_less_silica_eV": -0.78, "slab_gap_eV": 3.664, "highest_filled_state_shares": {"Si": 0.0, "O": 0.96, "Hf": 0.04, "Ga": 0.0, "Be": 0.0}, "lowest_empty_state_shares": {"Si": 0.04, "O": 0.56, "Hf": 0.2, "Ga": 0.19, "Be": 0.01}, "threshold_shift_V": -0.763, "largest_force_left_eV_per_angstrom": 0.118, "dopants": {"Be": {"effective_coordination_number": 2.87, "oxygen_bond_angstrom": 1.545, "share_of_its_oxygens_on_Si": 0.5, "share_of_its_oxygens_on_Hf": 0.5}, "Ga": {"effective_coordination_number": 4.09, "oxygen_bond_angstrom": 1.874, "share_of_its_oxygens_on_Si": 0.26, "share_of_its_oxygens_on_Hf": 0.74}}, "Si_O_Si_bridges": 42, "oxygens_on_one_Si": 12, "O_O_bonds": 0}, "structure_from_the_learned_potentials": {"cell_angstrom": [10.5, 10.5, 28.0], "elements": "Si O Si Si Si O O O O Si O O Si O O O O O Si O O Si O O Si Si O Si O Si O O O O Si O O Si O Si O O O Si Si O Si Si Si O Si O O O Si O O O O O O O O Si O O O O O Si O O Hf O Hf O O O O O O Hf O O O Hf Hf O Hf O O Hf Hf Hf O O Hf O Hf O O Hf Hf Hf O Hf O O O Hf O O Hf Hf Hf O O O O O O Hf O O Hf O O O O O O O O O O Hf O O Hf Hf O O O O Ga O O Ga O O O O O Ga O Ga Be O Be O Ga Ga O", "tags": "0000100111000100000111001101100111011011100001101100001110011011110010002212121222122121222221112111211221222211221221211221112222211111121111111111111111111111111", "positions_angstrom": [[8.664, 9.329, 6.094], [10.185, 8.838, 6.033], [7.684, 6.596, 5.947], [7.259, 2.282, 8.373], [5.03, 0.033, 11.314], [2.057, 10.131, 6.015], [5.978, 1.662, 7.579], [2.87, 5.43, 11.248], [3.577, 0.161, 12.046], [2.791, 2.374, 8.955], [9.453, 3.037, 5.1], [3.985, 9.291, 7.49], [4.941, 5.082, 6.12], [9.971, 8.886, 10.137], [10.035, 4.465, 7.349], [1.264, 8.725, 8.079], [8.048, 9.364, 7.614], [1.68, 3.224, 8.146], [7.469, 8.053, 8.414], [3.361, 2.543, 17.966], [3.642, 7.339, 9.453], [2.15, 0.516, 11.268], [6.226, 5.941, 5.604], [8.746, 0.332, 5.484], [5.282, 4.37, 9.02], [4.143, 6.437, 10.725], [8.416, 2.32, 7.258], [8.843, 8.203, 11.08], [4.109, 3.266, 9.234], [5.539, 1.998, 6.033], [4.389, 0.881, 5.763], [9.08, 6.742, 11.759], [1.286, 7.291, 10.498], [7.79, 1.549, 9.7], [3.386, 0.126, 6.804], [2.255, 1.891, 10.42], [0.558, 4.899, 9.806], [2.026, 5.938, 5.968], [1.176, 0.472, 12.516], [7.544, 10.154, 13.139], [6.755, 3.757, 8.869], [6.88, 1.986, 5.111], [7.811, 8.13, 5.346], [4.512, 8.522, 8.792], [0.859, 4.606, 8.263], [3.366, 3.156, 13.595], [10.326, 1.683, 15.973], [1.22, 8.806, 6.457], [1.276, 5.766, 10.939], [5.292, 5.444, 10.226], [9.922, 4.499, 5.72], [8.8, 5.603, 5.325], [1.813, 5.718, 7.568], [5.887, 7.891, 8.273], [9.524, 5.556, 12.783], [8.67, 4.204, 12.726], [5.655, 1.488, 11.192], [4.932, 5.23, 7.724], [3.539, 5.602, 5.502], [1.939, 9.818, 10.222], [1.048, 1.515, 14.972], [0.9, 5.006, 5.204], [4.893, 9.634, 9.979], [0.994, 8.66, 9.667], [7.653, 8.017, 10.014], [5.991, 9.743, 12.487], [4.967, 3.49, 5.809], [1.839, 7.519, 5.715], [0.596, 5.34, 12.334], [8.409, 1.913, 5.686], [7.998, 6.759, 7.562], [3.024, 1.074, 8.048], [6.177, 5.262, 21.374], [7.289, 3.512, 21.083], [6.715, 0.117, 18.748], [10.01, 0.009, 20.886], [0.072, 2.88, 17.048], [7.62, 1.763, 22.897], [4.505, 5.107, 15.261], [4.811, 1.759, 22.849], [10.009, 3.505, 20.882], [3.513, 0.009, 22.473], [8.913, 2.03, 15.275], [2.041, 0.008, 21.081], [7.29, 0.014, 21.084], [0.577, 8.771, 16.885], [0.925, 1.759, 21.363], [6.197, 5.217, 19.242], [0.927, 8.759, 21.365], [2.369, 8.76, 22.895], [2.368, 1.762, 22.889], [8.765, 3.509, 22.471], [0.927, 5.258, 21.364], [3.092, 5.982, 16.407], [2.462, 6.271, 14.201], [8.523, 9.209, 12.284], [6.178, 8.763, 21.372], [4.41, 7.39, 11.948], [9.946, 0.282, 18.853], [8.482, 1.696, 18.842], [4.761, 0.012, 20.89], [5.41, 6.941, 18.571], [9.583, 3.499, 18.818], [8.764, 0.011, 22.472], [7.622, 5.26, 22.9], [4.046, 2.885, 15.709], [10.063, 1.76, 22.842], [4.811, 5.26, 22.848], [2.039, 7.009, 21.082], [6.175, 1.762, 21.373], [4.159, 7.736, 17.079], [8.333, 9.664, 18.096], [3.514, 7.008, 22.474], [3.511, 3.509, 22.473], [4.988, 3.561, 18.666], [10.008, 7.008, 20.882], [4.811, 8.759, 22.845], [6.866, 7.201, 17.048], [2.368, 5.259, 22.894], [0.825, 4.594, 18.971], [5.912, 1.841, 19.29], [8.767, 7.009, 22.473], [7.621, 8.765, 22.899], [0.676, 1.839, 19.246], [7.768, 2.911, 14.005], [3.935, 5.432, 18.168], [4.76, 7.01, 20.889], [10.063, 5.257, 22.839], [4.76, 3.509, 20.89], [2.04, 3.511, 21.077], [10.063, 8.754, 22.841], [7.439, 4.735, 15.028], [3.743, 0.934, 15.3], [5.983, 8.785, 19.277], [6.42, 7.236, 14.124], [4.2, 9.612, 16.234], [0.858, 8.88, 14.522], [7.289, 7.013, 21.089], [2.067, 10.498, 14.261], [8.356, 6.082, 16.269], [5.821, 2.615, 14.143], [5.614, 3.195, 16.857], [2.271, 9.767, 16.525], [0.574, 9.035, 18.842], [3.278, 4.954, 13.269], [10.247, 0.254, 16.78], [5.127, 4.72, 12.736], [1.748, 3.372, 17.942], [3.877, 8.99, 14.392], [7.511, 9.869, 14.698], [2.393, 4.1, 16.266], [7.792, 1.209, 12.616], [6.036, 10.138, 16.928], [5.146, 8.222, 13.343], [9.735, 6.114, 14.33], [7.651, 9.02, 16.4], [7.194, 1.524, 11.061], [8.75, 4.945, 17.744], [4.861, 3.18, 13.096], [9.233, 7.958, 16.241], [5.957, 5.498, 14.212], [0.844, 7.051, 14.549], [1.248, 6.907, 16.435]]}, "structure_after_r2SCAN": {"cell_angstrom": [10.5, 10.5, 28.0], "elements": "Si O Si Si Si O O O O Si O O Si O O O O O Si O O Si O O Si Si O Si O Si O O O O Si O O Si O Si O O O Si Si O Si Si Si O Si O O O Si O O O O O O O O Si O O O O O Si O O Hf O Hf O O O O O O Hf O O O Hf Hf O Hf O O Hf Hf Hf O O Hf O Hf O O Hf Hf Hf O Hf O O O Hf O O Hf Hf Hf O O O O O O Hf O O Hf O O O O O O O O O O Hf O O Hf Hf O O O O Ga O O Ga O O O O O Ga O Ga Be O Be O Ga Ga O", "tags": "0000100111000100000111001101100111011011100001101100001110011011110010002212121222122121222221112111211221222211221221211221112222211111121111111111111111111111111", "positions_angstrom": [[8.664, 9.329, 6.094], [10.185, 8.838, 6.033], [7.684, 6.596, 5.947], [7.259, 2.282, 8.373], [5.003, 0.072, 11.274], [2.057, 10.131, 6.015], [5.978, 1.662, 7.579], [2.838, 5.481, 11.242], [3.56, 0.224, 12.019], [2.797, 2.383, 8.945], [9.453, 3.037, 5.1], [3.985, 9.291, 7.49], [4.941, 5.082, 6.12], [9.961, 8.976, 10.124], [10.035, 4.465, 7.349], [1.264, 8.725, 8.079], [8.048, 9.364, 7.614], [1.68, 3.224, 8.146], [7.469, 8.053, 8.414], [3.226, 2.696, 17.891], [3.637, 7.334, 9.437], [2.129, 0.566, 11.252], [6.226, 5.941, 5.604], [8.746, 0.332, 5.484], [5.281, 4.378, 9.023], [4.136, 6.454, 10.728], [8.416, 2.32, 7.258], [8.834, 8.298, 11.068], [4.112, 3.273, 9.219], [5.539, 1.998, 6.033], [4.389, 0.881, 5.763], [9.108, 6.854, 11.751], [1.252, 7.333, 10.49], [7.822, 1.548, 9.679], [3.386, 0.126, 6.804], [2.244, 1.931, 10.403], [0.546, 4.928, 9.794], [2.026, 5.938, 5.968], [1.141, 0.557, 12.485], [7.501, 10.253, 13.106], [6.752, 3.757, 8.868], [6.88, 1.986, 5.111], [7.811, 8.13, 5.346], [4.512, 8.522, 8.792], [0.859, 4.606, 8.263], [3.267, 3.269, 13.6], [10.256, 1.816, 15.904], [1.22, 8.806, 6.457], [1.248, 5.808, 10.927], [5.281, 5.449, 10.231], [9.922, 4.499, 5.72], [8.8, 5.603, 5.325], [1.813, 5.718, 7.568], [5.887, 7.891, 8.273], [9.494, 5.64, 12.758], [8.595, 4.323, 12.668], [5.644, 1.5, 11.069], [4.932, 5.23, 7.724], [3.539, 5.602, 5.502], [1.932, 9.852, 10.221], [1.021, 1.66, 14.952], [0.9, 5.006, 5.204], [4.865, 9.631, 9.972], [0.979, 8.705, 9.663], [7.655, 8.054, 10.007], [5.959, 9.813, 12.465], [4.967, 3.49, 5.809], [1.839, 7.519, 5.715], [0.562, 5.376, 12.319], [8.409, 1.913, 5.686], [7.998, 6.759, 7.562], [3.024, 1.074, 8.048], [6.001, 5.422, 21.307], [7.113, 3.672, 21.016], [6.618, 0.283, 18.684], [9.834, 0.17, 20.819], [-0.066, 3.027, 16.976], [7.443, 1.923, 22.83], [4.389, 5.223, 15.24], [4.634, 1.92, 22.782], [9.833, 3.665, 20.814], [3.337, 0.169, 22.405], [8.858, 2.124, 15.164], [1.865, 0.169, 21.013], [7.114, 0.174, 21.017], [0.489, 8.912, 16.84], [0.749, 1.919, 21.296], [6.068, 5.362, 19.182], [0.751, 8.919, 21.298], [2.193, 8.92, 22.828], [2.192, 1.922, 22.822], [8.589, 3.67, 22.403], [0.751, 5.418, 21.297], [2.982, 6.114, 16.388], [2.388, 6.439, 14.159], [8.488, 9.311, 12.255], [6.002, 8.924, 21.305], [4.398, 7.447, 11.922], [9.837, 0.429, 18.79], [8.351, 1.833, 18.771], [4.585, 0.172, 20.822], [5.294, 7.096, 18.531], [9.434, 3.648, 18.748], [8.588, 0.172, 22.405], [7.445, 5.421, 22.832], [3.902, 3.002, 15.713], [9.887, 1.92, 22.775], [4.635, 5.421, 22.781], [1.863, 7.169, 21.014], [5.999, 1.923, 21.306], [4.077, 7.849, 17.021], [8.241, 9.804, 18.042], [3.337, 7.169, 22.406], [3.335, 3.669, 22.405], [4.851, 3.714, 18.622], [9.832, 7.168, 20.815], [4.635, 8.919, 22.778], [6.78, 7.34, 17.019], [2.192, 5.419, 22.827], [0.668, 4.744, 18.909], [5.769, 1.984, 19.222], [8.591, 7.17, 22.406], [7.445, 8.926, 22.832], [0.542, 2.003, 19.172], [7.69, 3.026, 13.941], [3.799, 5.572, 18.152], [4.584, 7.17, 20.822], [9.887, 5.418, 22.772], [4.584, 3.67, 20.823], [1.864, 3.671, 21.01], [9.887, 8.915, 22.774], [7.364, 4.835, 14.982], [3.693, 1.044, 15.268], [5.858, 8.949, 19.208], [6.348, 7.334, 14.155], [4.128, 9.725, 16.19], [0.782, 9.018, 14.493], [7.113, 7.173, 21.022], [2.02, 10.624, 14.242], [8.246, 6.236, 16.197], [5.758, 2.706, 14.088], [5.49, 3.336, 16.818], [2.198, 9.886, 16.475], [0.465, 9.193, 18.793], [3.174, 5.069, 13.289], [10.172, 0.393, 16.718], [5.029, 4.834, 12.747], [1.6, 3.517, 17.896], [3.821, 9.1, 14.353], [7.474, 9.976, 14.662], [2.246, 4.253, 16.222], [7.738, 1.298, 12.566], [5.958, 10.287, 16.858], [5.093, 8.308, 13.322], [9.684, 6.211, 14.3], [7.566, 9.146, 16.368], [7.177, 1.541, 11.018], [8.629, 5.099, 17.661], [4.763, 3.317, 13.128], [9.151, 8.102, 16.179], [5.866, 5.597, 14.217], [0.766, 7.195, 14.521], [1.149, 7.041, 16.401]]}, "run_times": ["melt and quench of 2 cells with the learned potential PET-MAD, 64 runs (163 atoms): 2,956 to 6,486 s each on 4 vCPUs (AMD EPYC).", "r²SCAN relaxation, 128 runs (163 atoms): 114 to 1,093 s each on 16 vCPUs (AMD EPYC, Intel Xeon).", "HSE06 single point, 4 runs (163 atoms): 380 to 1,127 s each on 16 vCPUs (AMD EPYC, Intel Xeon)."]}